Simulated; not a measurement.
{"formula": "CuAu8Ge2", "space_group": "C2/m", "property": "electric field gradients and quadrupole couplings", "method": {"name": "r²SCAN", "program": "dft", "known_error": "These runs use's own PAW data, which differ from the ground state's."}, "notes": ["The gradients are for atoms at rest. Vzz is the tensor's principal value of largest size. A coupling is the size of eQVzz/h, for the isotope's tabulated quadrupole moment Q (Stone, IAEA, INDC(NDS)-0833, 2021). A site's number counts its element's sites in the structure's order.", "Spin–orbit coupling is left out, which can move the gradients at and beside Au. In our tests it moved some heavy elements' by next to nothing, and Bi's in Bi₂Se₃ by over half."], "caution": "Some of these results are doubtful; see the notes after them.", "structure": {"cell": {"a": 8.088, "b": 10.738, "c": 4.924, "beta": 115.7}, "sites": [["Cu", "2a", 0, 0, 0], ["Au", "4g", 0, 0.2774, 0], ["Au", "4i", 0.2811, 0, 0.8656], ["Au", "8j", 0.1924, 0.3669, 0.6223], ["Ge", "4h", 0, 0.1476, 0.5]], "relaxed_in": "r²SCAN", "starting_structure": "a calculated one from the Alexandria database"}, "values": {"sites": {"Cu": {"Vzz_1e21_V_per_m2": -4.26, "asymmetry": 0.42, "isotope": "63Cu", "quadrupole_coupling_size_MHz": 22.6, "highest_NQR_line_MHz": 11.6}, "Au1": {"Vzz_1e21_V_per_m2": 8.3, "asymmetry": 0.09, "Vzz_axis": "at 58° to its shortest bond (to Ge)", "isotope": "197Au", "quadrupole_coupling_size_MHz": 110, "highest_NQR_line_MHz": 55.0}, "Au2": {"Vzz_1e21_V_per_m2": -8.32, "asymmetry": 0.54, "Vzz_axis": "at 36° to its shortest bond (to Cu)", "isotope": "197Au", "quadrupole_coupling_size_MHz": 110, "highest_NQR_line_MHz": 57.6}, "Au3": {"Vzz_1e21_V_per_m2": -6.58, "asymmetry": 0.43, "Vzz_axis": "at 49° to its shortest bond (to Ge)", "isotope": "197Au", "quadrupole_coupling_size_MHz": 87.1, "highest_NQR_line_MHz": 44.8}, "Ge": {"Vzz_1e21_V_per_m2": 0.75, "asymmetry": 0.22, "isotope": "73Ge", "quadrupole_coupling_size_MHz": 3.56, "highest_NQR_line_MHz": 0.592}}}, "ground_state": {"method": "r²SCAN", "program": "dft", "energy_above_hull_meV_per_atom": 98, "magnetic_order": "none"}, "notes_on_the_results": {"notes": ["By Löwdin's projections in the DFT code, Au1's d orbitals hold 9.73 electrons, and dxy + dx²−y² − (dxz + dyz)/2 − dz² is −0.02, with z along the axis of Vzz; Au2's d orbitals hold 9.69 electrons, and dxy + dx²−y² − (dxz + dyz)/2 − dz² is −0.03, with z along the axis of Vzz; Au3's d orbitals hold 9.72 electrons, and dxy + dx²−y² − (dxz + dyz)/2 − dz² is 0.00, with z along the axis of Vzz. These counts move charge from anions to cations, so they compare only between sites with like neighbours, and to about 0.03 electron. A positive imbalance makes Vzz more positive, but uneven p orbitals, which aren't counted, often outweigh it.", "The gradient at Au1, Au2 and Au3 is less sure than the known error says. Those of linear gold(I) were 11 to 38% too small, and those of square-planar gold(III) up to 1.9 mm/s off, most of all where the measured one is near zero.", "At Cu and Ge, a coarser mesh of k-points may change the gradient by up to a quarter, or by 0.04 × 10²¹ V/m² where it is small."]}, "run_times": {"this_property": ["r²SCAN single point with electric field gradients (11 atoms, 1,053 k-points): 44 s on 16 vCPUs (Intel Xeon).", "r²SCAN single point with electric field gradients on a coarser k-mesh as a check (11 atoms, 490 k-points): 57 s on 4 vCPUs (Intel Xeon).", "r²SCAN single point (11 atoms, 490 k-points): 15 s on 16 vCPUs (AMD EPYC).", "Together these used 20 vCPU-minutes."]}}